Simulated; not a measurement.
{"film": "hydrogenated amorphous silicon carbonitride (SiCN:H) with 21% H", "guest": "W", "method": "Plane-wave PAW DFT in our DFT code, at Γ, in fixed periodic cells with one added atom of the guest. Many starts were proposed by a learned potential, and r²SCAN found every structure here, with a cutoff of 330 eV, coarse grids and a held total spin. Energies are single points at those structures, with a free spin and the program's search for lower electronic states, in r²SCAN, r²SCAN+rVV10 and PBEsol at 570 eV, and in HSE06 and DD-PBE0 at 510 eV. (The cutoffs are smooth, and the program's warnings quote their upper ends, 10% higher.) Another method may prefer another site, spin or path than r²SCAN's. DD-PBE0 is PBE0 with 1/ε∞ of exact exchange, here 0.23. A full shell with a wide gap was tested for a magnetic state only in r²SCAN. There is no spin–orbit coupling, and no thermal or zero-point term. A cell's highest filled and lowest empty Kohn–Sham levels are given where they lie at the guest, shifted for its images, which can put them outside the gap.", "cells": "The film is modelled by 5 periodic cells, with no surface, which were chosen from 12 for a low energy and a wide gap. Each was built from chosen groups, with no dangling bond, by Wooten, Winer and Weaire's bond switching on our own rough springs, at a chosen 2.35 g/cm³, so its chemistry is assumed, and a deposited film has more defects. The learned potential PET-MAD-S 1.6 then relaxed each, with or without a brief anneal, and kept whichever of 60 or more local disturbances lowered it, and r²SCAN+rVV10 relaxed it to zero stress. This record uses 2 of them. Once relaxed, the first has one twofold N.", "check_against_measurements": "We found no measured energy of solution or charge level to check these against. Ten ions' bonds in silica, two silicate glasses and As₂Se₃ were a mean of 3.7% from those in X-ray absorption, and mostly too long, which missed our mark of 3%. The measured ions have compensating charges nearby, which these lack, and six are in a glass of another composition.", "known_errors": "Cells scatter by a median 0.14 eV, and in 10 trials another seed's first search moved the stablest energy by a mean of 0.15 eV (each about 6% of a typical one), and at worst by 0.65 eV. In cells four times as large, 9 energies at charge +1 moved by a mean of 0.02 eV (about 1%), 16 at +2 by 0.10 eV (2%), and 10 at higher charges by 0.25 eV (5%), and at worst by 0.53 eV. About a tenth of charged sites have a potential that is centred away from the guest, and can be further off. VASP's r²SCAN, at the same structures, differed from 21 energies of solution by a mean of 0.04 eV (1.5%). A search twice as hard found a site over 0.1 eV lower for 16 of 81 charges, and ended that much higher for 3. Real films have rarer and deeper sites, and other defects, than a few small cells do, and their density may differ.", "film_alone": {"atoms_in_a_cell": {"Si": 46, "N": 32, "C": 26, "H": 28}, "density_g_per_cm3": 2.51, "r²SCAN_permittivity_at_Γ_as_a_median_of_three_cells": {"static": 7.48, "optical": 4.29}, "gap_at_Γ_eV": {"r²SCAN": 3.16, "r²SCAN+rVV10": 3.14, "PBEsol": 2.68, "HSE06": 3.91, "DD-PBE0": 4.5}, "flaws_summed_over_these_cells": {"N with 2 bonds": 1, "C with 5 bonds": 1, "Si with 5 bonds": 1, "N with 4 bonds": 1}}, "definitions": "An energy of solution is that of moving one atom from its own crystal (bcc W, relaxed in each semilocal method on a dense mesh), or from the vacuum, to the lowest site found in a cell. Any electrons go to or from the middle of that method's gap. A real contact sets another Fermi level, and each eV higher adds the charge × 1 eV, so a negative energy needn't mean that the metal dissolves. A charge is the whole cell's, and needn't be the guest's oxidation state. Its images are corrected by Kumagai and Oba's scheme. Charges from 0 to +4 were tried. A learned potential relaxed over 100 starts in a cell, in its voids and its bonds, and at each charge r²SCAN relaxed the lowest few and some others. In cell 1 r²SCAN also started from low sites found there for Ga. The guest replaces no atom, so a slow reaction with the film could end lower. A charge has values only if r²SCAN leaves no loose electron, hole or spin in the film in at least half of the cells, though the film's own bonds may take up or give a pair of electrons. A level under 0 or over the gap lies in a band. Two of the film's atoms count as bonded up to 0.33 Å over their covalent radii's sum, unless both are Si, Ge, B or P and they share two or more N, O or C neighbours. A bond is listed as broken or made only if their distance also changes by over 0.5 Å, and a metal's contacts with metals, Si or Ge aren't listed.", "stablest_charge_at_mid-gap": {"r²SCAN": "0", "r²SCAN+rVV10": "0", "PBEsol": "0", "HSE06": "0", "DD-PBE0": "0"}, "its_mean_energy_of_solution_eV": {"from_its_crystal": {"r²SCAN": 1.07, "r²SCAN+rVV10": 1.04, "PBEsol": 1.26}, "from_the_free_atom": {"r²SCAN": -6.86, "r²SCAN+rVV10": -7.31, "PBEsol": -7.88, "HSE06": -6.48, "DD-PBE0": -6.54}}, "references'_moments_μB": {"the_free_atom": 6.0}, "mean_charge_levels_over_the_valence_edge_eV": {"r²SCAN": {"+4/+3": -0.83, "+3/+2": 0.1, "+2/+1": 0.29, "+1/0": 0.78}, "r²SCAN+rVV10": {"+4/+3": -0.82, "+3/+2": 0.11, "+2/+1": 0.3, "+1/0": 0.8}, "PBEsol": {"+4/+3": -0.76, "+3/+2": -0.33, "+2/+1": 0.28, "+1/0": 0.7}, "HSE06": {"+4/+3": -0.42, "+3/+2": 0.59, "+2/+1": 0.77, "+1/0": 1.2}, "DD-PBE0": {"+4/+3": -0.11, "+3/+2": 0.87, "+2/+1": 1.07, "+1/0": 1.5}}, "methods_agree_on": {"the_stablest_charge": true, "the_sign_from_its_crystal": true, "the_sign_from_the_free_atom": true}, "by_charge": {"0": {"mean_from_its_crystal_eV": {"r²SCAN": 1.07, "r²SCAN+rVV10": 1.04, "PBEsol": 1.26}, "mean_from_the_free_atom_eV": {"r²SCAN": -6.86, "r²SCAN+rVV10": -7.31, "PBEsol": -7.88, "HSE06": -6.48, "DD-PBE0": -6.54}, "r²SCAN_lowest_sites": {"cell 1": {"film's_bonds_changed": {"broken": {"Si–N": 6, "Si–H": 1, "Si–C": 2, "C–H": 1}, "made": {"Si–Si": 1, "Si–C": 1, "Si–N": 3, "Si–H": 1}}, "cell's_moment_μB": 0, "highest_filled_level": {"over_the_film's_valence_edge_eV": 0.28, "share_on_the_guest": 0.16}, "lowest_empty_level": {"over_the_film's_valence_edge_eV": 2.6, "share_on_the_guest": 0.36}}, "cell 2": {"from_its_crystal_eV": 1.8, "film's_bonds_changed": {"broken": {"Si–N": 2, "Si–C": 1}}, "guest's_Bader_charge_e": 0.76, "cell's_moment_μB": 2.0, "guest's_Hirshfeld_moment_μB": 1.44, "highest_filled_level": {"over_the_film's_valence_edge_eV": 0.86, "share_on_the_guest": 0.49}, "lowest_empty_level": {"over_the_film's_valence_edge_eV": 2.26, "share_on_the_guest": 0.48}}}}, "+1": {"mean_from_its_crystal_eV": {"r²SCAN": 1.86, "r²SCAN+rVV10": 1.81, "PBEsol": 1.9}, "mean_from_the_free_atom_eV": {"r²SCAN": -6.06, "r²SCAN+rVV10": -6.55, "PBEsol": -7.24, "HSE06": -5.72, "DD-PBE0": -5.79}, "r²SCAN_lowest_sites": {"cell 1": {"charge_correction_in_that_eV": 0.31, "film's_bonds_changed": {"broken": {"Si–N": 6, "Si–H": 1, "Si–C": 2, "C–H": 1}, "made": {"Si–Si": 1, "Si–C": 1, "Si–N": 3, "Si–H": 1}}, "cell's_moment_μB": 1.0, "guest's_Hirshfeld_moment_μB": 0.25, "highest_filled_level": {"over_the_film's_valence_edge_eV": -0.3, "share_on_the_guest": 0.14}, "lowest_empty_level": {"over_the_film's_valence_edge_eV": 0.61, "share_on_the_guest": 0.21}}, "cell 2": {"from_its_crystal_eV": 2.18, "charge_correction_in_that_eV": 0.18, "film's_bonds_changed": {"broken": {"Si–N": 2, "Si–C": 3, "N–H": 1}, "made": {"Si–N": 2}}, "neighbours_Å": "H 1.72, C 1.98, N 2.00, C 2.34, C 2.35, Si 2.53", "guest's_Bader_charge_e": 1.8, "cell's_moment_μB": 1.0, "guest's_Hirshfeld_moment_μB": 0.69, "highest_filled_level": {"over_the_film's_valence_edge_eV": 0.4, "share_on_the_guest": 0.44}, "lowest_empty_level": {"over_the_film's_valence_edge_eV": 1.66, "share_on_the_guest": 0.39}}}}, "+2": {"mean_from_its_crystal_eV": {"r²SCAN": 3.15, "r²SCAN+rVV10": 3.08, "PBEsol": 2.96}, "mean_from_the_free_atom_eV": {"r²SCAN": -4.77, "r²SCAN+rVV10": -5.27, "PBEsol": -6.18, "HSE06": -4.54, "DD-PBE0": -4.61}, "r²SCAN_lowest_sites": {"cell 1": {"charge_correction_in_that_eV": 1.03, "film's_bonds_changed": {"broken": {"Si–N": 5, "Si–H": 1, "Si–C": 2, "C–H": 1}, "made": {"Si–Si": 1, "Si–C": 1, "Si–N": 3, "Si–H": 1}}, "neighbours_Å": "H 1.68, H 1.74, N 1.78, C 2.01, N 2.05, N 2.52", "cell's_moment_μB": 0, "lowest_empty_level": {"over_the_film's_valence_edge_eV": 0.34, "share_on_the_guest": 0.31}}, "cell 2": {"from_its_crystal_eV": 3.27, "charge_correction_in_that_eV": 0.81, "film's_bonds_changed": {"broken": {"Si–N": 2, "Si–C": 3, "N–H": 1}, "made": {"Si–N": 2}}, "guest's_Bader_charge_e": 1.96, "cell's_moment_μB": 0, "lowest_empty_level": {"over_the_film's_valence_edge_eV": 0.61, "share_on_the_guest": 0.42}, "atoms_within_3.6_Å_of_the_guest_xyz": "H 0.09 1.14 -1.27; C -1.77 -0.06 0.69; N 1.28 0.83 1.22; C 0.11 -2.14 0.36; C 2.07 -0.67 -1.01; Si -0.81 -0.94 -2.24; H 0.05 2.71 0.15; Si 2.66 -0.09 0.67; H -1.66 1.85 -1.25; Si 1.28 -2.34 -0.93; Si -1.37 -0.27 2.59; H -1.31 2.45 1.16; Si 0.97 -2.16 1.98; Si -2.71 -1.65 0.10; Si 0.60 2.07 2.35; C -0.36 3.01 1.11; H 1.85 2.66 -0.08; N -0.25 -1.49 2.96; N -2.20 -1.95 -1.61; N 0.30 -2.46 -2.47; C -0.68 1.24 3.29"}}}}, "doubts": ["Some of these results are doubtful; see the notes after them."], "notes_on_the_results": {"doubts": ["No lower charge than the stablest was tried.", "At charge 0 in cell 1, the guest binds to or undoes a flaw of the cell's own (C with 5 bonds, N with 2 bonds), which may hold some of the charge, and may be rarer in a real film.", "At charge 0 in cell 1, the film ends 1.68 eV lower in r²SCAN once the guest is taken out again, and that gain isn't counted.", "At charge 0 in cell 2, the guest binds to or undoes a flaw of the cell's own (N with 4 bonds, Si with 5 bonds), which may hold some of the charge, and may be rarer in a real film.", "At charge +1 in cell 1, the guest binds to or undoes a flaw of the cell's own (C with 5 bonds, N with 2 bonds), which may hold some of the charge, and may be rarer in a real film.", "At charge +1 in cell 1, the film ends 1.68 eV lower in r²SCAN once the guest is taken out again, and that gain isn't counted.", "At charge +1 in cell 2, the guest binds to or undoes a flaw of the cell's own (N with 4 bonds, Si with 5 bonds), which may hold some of the charge, and may be rarer in a real film.", "At charge +2 in cell 1, the guest binds to or undoes a flaw of the cell's own (C with 5 bonds, N with 2 bonds), which may hold some of the charge, and may be rarer in a real film.", "At charge +2 in cell 1, the film ends 1.68 eV lower in r²SCAN once the guest is taken out again, and that gain isn't counted.", "At charge +2 in cell 2, the guest binds to or undoes a flaw of the cell's own (N with 4 bonds, Si with 5 bonds), which may hold some of the charge, and may be rarer in a real film.", "At charge +3 in cell 1, the guest binds to or undoes a flaw of the cell's own (C with 5 bonds), which may hold some of the charge, and may be rarer in a real film.", "At charge +3 in cell 1, the film ends 0.68 eV lower in r²SCAN once the guest is taken out again, and that gain isn't counted.", "At charge +3 in cell 2, the guest binds to or undoes a flaw of the cell's own (N with 4 bonds, Si with 5 bonds), which may hold some of the charge, and may be rarer in a real film.", "At charge +4 in cell 1, the guest binds to or undoes a flaw of the cell's own (C with 5 bonds), which may hold some of the charge, and may be rarer in a real film.", "At charge +4 in cell 1, the film ends 0.68 eV lower in r²SCAN once the guest is taken out again, and that gain isn't counted.", "At charge +4 in cell 2, the guest binds to or undoes a flaw of the cell's own (N with 4 bonds, Si with 5 bonds), which may hold some of the charge, and may be rarer in a real film."]}, "run_times": ["the guest's starting places, by geometry alone, 2 runs: 15 to 52 s each on 4 vCPUs (AMD EPYC 9755, Intel Xeon).", "relaxations with a learned potential, and not DFT, 20 runs (133 atoms): 7 to 36 s each on one shared H100.", "relaxations at each charge, in r²SCAN at the searches' cutoff, in our DFT code, 2 runs (133 atoms): 307 to 312 s each on one H100.", "relaxations at each charge, in r²SCAN at the searches' cutoff, in our DFT code, 6 runs (133 atoms): 288 to 1,095 s each on 4 vCPUs (AMD EPYC 9755).", "relaxations of the film with the guest taken out, in r²SCAN at the searches' cutoff, in our DFT code, 7 runs (132 atoms): 106 to 528 s each on 4 vCPUs (AMD EPYC, AMD EPYC 9755).", "single points in r²SCAN, with the search for lower states, in our DFT code, 7 runs (132 atoms): 48 to 438 s each on 8 vCPUs (AMD EPYC 9755).", "single points in r²SCAN, then r²SCAN+rVV10, then PBEsol, with the search for lower states, in our DFT code, 12 runs (132 to 133 atoms): 62 to 347 s each on 8 vCPUs (AMD EPYC, AMD EPYC 9755).", "single points in HSE06, then DD-PBE0, with the search for lower states, in our DFT code, 2 runs (132 atoms): 12 s each on one H200.", "single points in HSE06, then DD-PBE0, with the search for lower states, in our DFT code, 10 runs (133 atoms): 30 to 41 s each on one H100.", "the free atom in r²SCAN, in our DFT code (1 atoms): 44 s on 8 vCPUs (AMD EPYC).", "the free atom in r²SCAN+rVV10, in our DFT code (1 atoms): 45 s on 8 vCPUs (AMD EPYC).", "the free atom in PBEsol, in our DFT code (1 atoms): 18 s on 8 vCPUs (AMD EPYC).", "the free atom in HSE06, in our DFT code (1 atoms): 46 s on 8 vCPUs (AMD EPYC).", "the free atom in DD-PBE0, in our DFT code (1 atoms): 110 s on 8 vCPUs (AMD EPYC).", "the guest's own crystal, relaxed in r²SCAN, in our DFT code (1 atoms): 10 s on 8 vCPUs (AMD EPYC).", "the guest's own crystal, relaxed in r²SCAN+rVV10, in our DFT code (1 atoms): 9 s on 8 vCPUs (AMD EPYC).", "the guest's own crystal, relaxed in PBEsol, in our DFT code (1 atoms): 8 s on 8 vCPUs (AMD EPYC)."]}